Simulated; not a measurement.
{"formula": "SnS", "space_group": "Cmcm", "property": "core-level binding energy in X-ray photoemission", "of": {"line": "S 2p3/2"}, "method": {"name": "HSE06 without the valence electrons' spin–orbit coupling, with a core electron taken out of one atom in a supercell of 48 atoms, and the valence electrons relaxed (ΔSCF)", "program": "dft", "known_error": "In our tests without moments, this calculation in HSE06 missed 25 measured lines of B to Ti by 0.45 eV on average, mostly on the low side."}, "notes": ["The hole leaves the supercell charged. The DFT code adds 0.12 eV for its periodic images, with the electrons' permittivity of 12.1 to 20.4 that it gives in r²SCAN.", "Counted from the valence band's top, an energy tells as much of that top as of the atom's charge, and a spectrum that is counted from the Fermi level would lie higher.", "The energies are the calculation's own, with no measured line to set their scale. In the supercell, the DFT code's search for a lower state of the electrons was off. Satellites, vibrations and surfaces are left out.", "The remaining notes are on the crystal's structure and ground state.", "A real form can lie above another if it is made at high pressure or temperature. DFT can also misrank two forms, as r²SCAN puts rutile above anatase, and hcp Co above bcc."], "caution": "The crystal's structure or ground state is in some doubt; see the notes after the results.", "structure": {"cell": {"a": 4.062, "b": 11.565, "c": 4.063}, "sites": [["Sn", "4c", 0, 0.1251, 0.25], ["S", "4c", 0, 0.3476, 0.25]], "relaxed_in": "r²SCAN+rVV10", "starting_structure": "a calculated one from the Materials Project"}, "values": {"binding_energy_from_the_valence_band_top_eV": 160.96, "counted_from": "the valence band's top"}, "ground_state": {"method": "r²SCAN+rVV10", "program": "dft", "energy_above_hull_meV_per_atom": 23, "magnetic_order": "none"}, "notes_on_the_results": {"notes": ["The same calculation in plain r²SCAN gives 163.18 eV. Part of that difference is the core's own, and alike in all of the element's crystals.", "The energies include +0.22 eV, by which a finer search of the k-points moves their zero in the ground state's own functional.", "The remaining notes are on the crystal's structure and ground state.", "The crystal lies 23 meV per atom above another structure of this formula, a measured one (COD 8104281) in space group Pnma.", "In r²SCAN+rVV10, a gap as narrow as this crystal's is often half the real one, or less."]}, "run_times": {"this_property": ["HSE06 single point (4 atoms, 96 k-points): 5 s on 16 vCPUs (AMD EPYC).", "r²SCAN DFPT permittivity and Born charges with their ground state (4 atoms, 324 k-points, 324-point k-mesh for the density and further k-points of its own for the field's response): 11 s on 16 vCPUs (AMD EPYC).", "pydefect, image-charge correction: 1 s on 4 vCPUs (AMD EPYC).", "HSE06 ΔSCF core-level binding energy from a ground state and a spin-polarised core-hole run (48 atoms, 2×2×2 k-mesh): 13 min on 32 vCPUs (AMD EPYC).", "r²SCAN+rVV10 single point (4 atoms, 96 k-points): 3 s on 4 vCPUs (AMD EPYC).", "r²SCAN single point (4 atoms, 96 k-points): 4 s on 4 vCPUs (AMD EPYC).", "r²SCAN ΔSCF core-level binding energy from a ground state and a spin-polarised core-hole run (48 atoms, 2×2×2 k-mesh): 36 s on 16 vCPUs (AMD EPYC).", "Together these used 7.2 vCPU-hours."]}}